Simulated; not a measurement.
{"formula": "SnTeSe4", "space_group": "C2/m", "property": "spin–orbit splittings at the band edges", "method": {"name": "r²SCAN with spin–orbit coupling", "program": "dft", "known_error": "In our tests on 11 semiconductors with no atom heavier than tellurium, r²SCAN's split-off energies were typically 5% under the measured ones (in Carrier and Wei, arXiv:cond-mat/0403409), while its gaps are usually too narrow, and its spin splittings have had only one test against measurement (Sakano et al., arXiv:1205.3005)."}, "notes": ["The bands, and so the gap, were made self-consistent with spin–orbit coupling, with no atom moved.", "The crystal has an inversion, which with time reversal keeps every level twofold, so no band's spins are split.", "Coordinates of k are in the reciprocal axes of the conventional cell."], "caution": "The crystal's structure or ground state is in some doubt; see the notes after the results.", "values": {"r²SCAN_gap_without_the_coupling_eV": 0.22, "r²SCAN_gap_with_the_coupling_eV": 0.22, "valence_top_at": "near k = (0, 0.14, 0.5)", "conduction_bottom_at": "near k = (0, 0.51, 0.5)", "valence_spin_splitting_meV": 0, "valence_spin_splitting_coefficient_α_eV_Å": 0, "conduction_spin_splitting_meV": 0, "conduction_spin_splitting_coefficient_α_eV_Å": 0}, "structure": {"cell": {"a": 12.688, "b": 3.883, "c": 6.71, "beta": 100.12}, "sites": [["Sn", "2a", 0, 0, 0], ["Te", "2d", 0, 0.5, 0.5], ["Se", "4i", 0.1316, 0, 0.3676], ["Se", "4i", 0.3716, 0, 0.114]], "relaxed_in": "r²SCAN+rVV10", "starting_structure": "a calculated one from the Open Quantum Materials Database"}, "ground_state": {"method": "r²SCAN+rVV10", "program": "dft", "energy_above_hull_meV_per_atom": 15, "magnetic_order": "none"}, "notes_on_the_results": {"notes": ["Without the coupling, neither edge is a threefold level that lies clear of the other bands, so no split-off energy is given.", "The remaining notes are on the crystal's structure and ground state.", "The crystal's relaxation began in space group P-1 with 6 atoms in the primitive cell, and ended within 0.03 Å of the higher symmetry of space group C2/m.", "In r²SCAN+rVV10, a gap as narrow as this crystal's is often half the real one, or less."]}, "run_times": {"this_property": ["r²SCAN single point, 2 runs (6 atoms): 13 s (60 k-points) and 32 s (264 k-points) on 4 vCPUs (AMD EPYC).", "r²SCAN single point with band energies (6 atoms, 128 k-points, bands at 429 k-points): 12 s on 16 vCPUs (AMD EPYC).", "r²SCAN single point with band energies, 2 runs (6 atoms, 128 k-points): 23 s (bands at 30 k-points) and 24 s (bands at 59 k-points) on 4 vCPUs (AMD EPYC).", "r²SCAN+SOC single point with band energies (6 atoms, 96 k-points, with a search for the band edges over many further k-points): 17 s on 16 vCPUs (AMD EPYC).", "Together these used 14 vCPU-minutes."]}}